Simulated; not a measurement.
{"formula": "Mg3P2", "space_group": "Ia-3", "property": "point defect", "of": {"defect": "O on P's site", "site": ["P", "24d", 0.2737, 0, 0.25]}, "method": {"name": "DD-RSH-CAM supercell at one k-point, with the atoms held where r²SCAN left them after a search in PBEsol, and corrected for its size", "program": "VASP 6.6.1, with our DFT code for the band gap and the permittivities, and pydefect 0.10.1 for the correction", "known_error": "Seventeen donors' levels were 0.19 eV from measured ones on average, but the six deeper than 0.1 eV were 0.4 off and the worst 1.7."}, "notes": ["Charges from +1 to −1 were calculated, in a supercell of 80 atoms whose images lie 12.0 Å apart. There, at one mean-value k-point, away from Γ, VASP relaxed twelve defect structures with PBEsol, and then, with r²SCAN, the best at each charge that the defect held. A relaxation stops, often at its first step in the second functional, once it is predicted to gain under 4 meV more in the first or 8 meV in the second, and that gain is counted. One that runs out of steps may have up to 50 meV left. The size correction (after Kumagai and Oba) uses a static permittivity of 11.0. Of two sites it is on the one that is lowest at a charge of +1, by 0.39 eV in PBEsol. Its other charges were started only there, and on another site its levels may differ.", "Only the nearest neighbours are listed, so longer bonds may be left out.", "The remaining notes are on the crystal's structure and ground state.", "The gap in r²SCAN is typically 20 to 30% too narrow, by our tests."], "caution": "Some of these results are doubtful; see the notes after them.", "values": {"host_band_gap_eV": 2.57, "stable_charges": [1, 0, -1], "transition_levels": [{"charges": "+1/0", "above_valence_band_eV": 2.07, "below_conduction_band_eV": 0.51}, {"charges": "0/-1", "above_valence_band_eV": 2.27, "below_conduction_band_eV": 0.31}]}, "structure": {"cell": {"a": 12.011}, "sites": [["Mg", "48e", 0.1038, 0.1362, 0.6299], ["P", "8a", 0, 0, 0], ["P", "24d", 0.2737, 0, 0.25]], "relaxed_in": "r²SCAN", "starting_structure": "a measured one from the Crystallography Open Database"}, "ground_state": {"method": "r²SCAN", "program": "our DFT code", "energy_above_hull_meV_per_atom": 0, "magnetic_order": "none"}, "notes_on_the_results": {"notes": ["VASP then ran DD-RSH-CAM on three of the defect's structures and on the perfect cell, with the atoms held. Those are the states that were stable in r²SCAN or might become so, and the hybrid hasn't tested any other charge. The valence-band top is the perfect cell's highest level, moved by r²SCAN's step from its k-point to the true top, and the gap of 2.6 eV is DD-RSH-CAM's by our DFT code. DD-RSH-CAM's share of exact exchange falls from 100% at short range to 16% at long range, which is the inverse of the crystal's electronic permittivity, and is half way between at 0.4 Å.", "As the Fermi level rises through the gap, the defect's charge goes from +1 to 0, then −1. (+1/0) lies 2.07 eV above the valence-band top and 0.51 eV below the conduction-band bottom. (0/−1) lies 2.27 eV above the valence-band top and 0.31 eV below the conduction-band bottom.", "Counting from the valence-band top, the study from r²SCAN's energies, in HSE06's gap of 2.2 eV, has (+1/0) at 1.99 eV. That puts (+1/0) 0.25 eV below HSE06's conduction-band bottom.", "At a charge of +1, it has 4 Mg at 2.09 to 2.20 Å, where P had 6 Mg at 2.53 to 2.63 Å (of which 2 Mg are now 3.36 to 3.40 Å away). At a charge of 0, with one unpaired electron and 46% of the atoms' spin on one O and one Mg, it has 4 Mg at 2.03 to 2.10 Å, where P had 6 Mg at 2.53 to 2.63 Å (of which 2 Mg are now 3.35 to 3.53 Å away), and lies 0.8 Å off the site. At a charge of −1, it has 4 Mg at 1.97 to 2.05 Å, where P had 6 Mg at 2.53 to 2.63 Å (of which 2 Mg are now 3.38 to 3.60 Å away), and lies 1.0 Å off the site.", "The charge 0 is stable by only 0.10 eV, which is within this method's error, so it may not be stable at all."]}, "run_times": {"this_property": ["Our DFT code, r²SCAN DFPT permittivity and Born charges with their ground state (40 atoms, 3×3×3 k-mesh, further k-points of its own for the field's response): 58 s on 16 vCPUs (AMD EPYC).", "Our DFT code, RPA@r²SCAN dielectric matrix at one q-point with its ground state (40 atoms, 1 k-point, 3,614 empty bands, 100 eV screening cutoff): 4.2 min on 16 vCPUs (AMD EPYC).", "Our DFT code, DD-RSH-CAM single point (40 atoms, 3×3×3 k-mesh): 1.9 min on 32 vCPUs (AMD EPYC).", "Our DFT code, r²SCAN single point (40 atoms, 3×3×3 k-mesh): 14 s on 4 vCPUs (AMD EPYC).", "Our DFT code, HSE06 single point (40 atoms, 3×3×3 k-mesh): 93 s on 32 vCPUs (AMD EPYC).", "Our DFT code, r²SCAN single point with band energies (40 atoms, 3×3×3 k-mesh, bands at 4 k-points): 8 s on 16 vCPUs (AMD EPYC).", "Our DFT code, r²SCAN DFPT Γ-point phonons, permittivity and Born charges with their ground state (40 atoms, 3×3×3 k-mesh, further k-points of its own for the field's response): 2.4 min on 16 vCPUs (AMD EPYC).", "pydefect, finite-size charge corrections, 13 runs: 2 to 4 s each on 4 vCPUs (AMD EPYC), summing to 38 s.", "Its runs, timed or not, include those on the perfect crystal, and the semilocal search for the defect's structures."]}}